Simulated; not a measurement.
{"material": "amorphous Ti₀.₅Zr₀.₅O₁.₇₁N₀.₁₉ on 4H-SiC", "family": "amorphous insulators on GaN and silicon carbide", "design": {"channel": "4H-SiC", "host": "Zr", "guest": "Ti", "share": 0.5, "nitrogen": 0.1}, "what": "one periodic stack of amorphous Ti₀.₅Zr₀.₅O₁.₇₁N₀.₁₉ and 4H-SiC(0001), with two interfaces", "formula": "Ti17Zr17C120H24N8O68Si120", "method": "Quenched from the melt with the learned potential PET-MAD, and partly relaxed in r²SCAN with the channel's inner planes held. The barriers use this stack's line-up, HSE06 edges for the channel, and dielectric-dependent PBE0 edges for the vibrating glass. The channel is two mirrored halves, whose backs are capped with hydrogen and face each other across a gap.", "check_against_measurements": {"summary": "Barriers for holes were compared with 18 photoemission values from three groups, mostly of simple oxides on GaN. A change of insulator within one group's values was 0.63 eV off, against 1.03 eV for predicting no change, but among the metal oxides alone it was hardly better than predicting no change. Barriers for electrons failed the same check (1.6 eV off, no better than no change), and oxynitrides, the interface's own dipole and the other properties are unchecked.", "properties": {"barrier for holes": {"bar": "missed, with an error in a change of 0.63 eV, where 0.5 was allowed and predicting no change gives 1.03", "least_change_taken_as_resolved": "0.65 eV"}}, "failed": {"barrier for electrons": "an error in a change of 1.63 eV, against a bar of 0.50 and 1.60 for predicting no change"}}, "known_limit": "Against 12 measured cases on GaN and SiC, ten of this method's conduction edges were within about 0.8 eV, as often high as low. MgO's was about 3 eV too low, and that of an oxide of Al and Ti 1.5 eV too high. So a change in the barrier for electrons between insulators was no better than predicting none.", "caveats": ["By our own rule, a cell is partly crystallised if its cations' strongest Bragg peak is over half a perfect crystal's. Glassy ones have 0.15 to 0.4 of it, and some lie between.", "The hybrid's gaps of these glasses can miss those of real films by about 2 eV either way. Silica's is 9.9 eV against a measured 8.9 (Afanas'ev and Stesmans, 2000), and MgO's barriers on GaN are 2.3 eV for holes and 0.1 for electrons, against a measured 1.2 and 2.8 (Supardan and colleagues, 2019)."], "quench_ps": 13.8, "partly_crystallised": false, "strongest_bragg_peak_of_the_cations": 0.34, "barriers_ev": {"electrons": -0.459, "holes": 1.56}, "r2scan_gap_at_one_k_point_ev": 1.942, "largest_force_left_ev_angstrom": 0.113, "structure_from_learned_potential": {"lattice_angstrom": [[9.228, 5.328, 0.0], [-9.228, 5.328, 0.0], [0.0, 0.0, 43.308]], "sites_fractional": [["Si", 0.9927, 0.4933, 0.6341], ["Si", 0.1628, 0.8308, 0.6329], ["Si", 0.998, 0.9994, 0.6329], ["Si", 0.1647, 0.3329, 0.6328], ["Si", 0.3343, 0.6659, 0.6327], ["Si", 0.3295, 0.1669, 0.6333], ["Si", 0.5009, 0.5022, 0.6333], ["Si", 0.6686, 0.8363, 0.6316], ["Si", 0.4973, 0.0015, 0.6344], ["Si", 0.6605, 0.3309, 0.6334], ["Si", 0.8316, 0.6669, 0.633], ["Si", 0.8322, 0.166, 0.6327], ["C", 0.1631, 0.6627, 0.6197], ["C", 0.3308, 0.9997, 0.6191], ["C", 0.1643, 0.1656, 0.6185], ["C", 0.333, 0.4987, 0.6183], ["C", 0.5, 0.8363, 0.6187], ["C", 0.4966, 0.3332, 0.6186], ["C", 0.666, 0.6677, 0.6181], ["C", 0.8339, 0.0017, 0.6178], ["C", 0.6649, 0.1665, 0.6191], ["C", 0.8291, 0.4981, 0.6189], ["C", 0.9978, 0.8329, 0.6183], ["C", 0.9981, 0.3319, 0.6183], ["Si", 0.1656, 0.6655, 0.5753], ["Si", 0.333, 0.0, 0.5751], ["Si", 0.1663, 0.1664, 0.5748], ["Si", 0.3334, 0.4996, 0.5748], ["Si", 0.5, 0.8343, 0.5749], ["Si", 0.4993, 0.3334, 0.5749], ["Si", 0.6664, 0.6666, 0.5746], ["Si", 0.8336, 0.0005, 0.5744], ["Si", 0.6663, 0.1666, 0.5751], ["Si", 0.8325, 0.4995, 0.5751], ["Si", 0.9995, 0.8333, 0.5748], ["Si", 0.9996, 0.3332, 0.5748], ["C", 0.1667, 0.5, 0.5602], ["C", 0.3333, 0.8333, 0.5602], ["C", 0.1667, 1.0, 0.5602], ["C", 0.3333, 0.3333, 0.5602], ["C", 0.5, 0.6667, 0.5602], ["C", 0.5, 0.1667, 0.5602], ["C", 0.6667, 0.5, 0.5602], ["C", 0.8333, 0.8333, 0.5602], ["C", 0.6667, 1.0, 0.5602], ["C", 0.8333, 0.3333, 0.5602], ["C", 0.0, 0.6667, 0.5602], ["C", 0.0, 0.1667, 0.5602], ["Si", 0.1667, 0.5, 0.5165], ["Si", 0.3333, 0.8333, 0.5165], ["Si", 0.1667, 1.0, 0.5165], ["Si", 0.3333, 0.3333, 0.5165], ["Si", 0.5, 0.6667, 0.5165], ["Si", 0.5, 0.1667, 0.5165], ["Si", 0.6667, 0.5, 0.5165], ["Si", 0.8333, 0.8333, 0.5165], ["Si", 0.6667, 1.0, 0.5165], ["Si", 0.8333, 0.3333, 0.5165], ["Si", 0.0, 0.6667, 0.5165], ["Si", 0.0, 0.1667, 0.5165], ["C", 0.1667, 0.6667, 0.5019], ["C", 0.3333, 0.0, 0.5019], ["C", 0.1667, 0.1667, 0.5019], ["C", 0.3333, 0.5, 0.5019], ["C", 0.5, 0.8333, 0.5019], ["C", 0.5, 0.3333, 0.5019], ["C", 0.6667, 0.6667, 0.5019], ["C", 0.8333, 0.0, 0.5019], ["C", 0.6667, 0.1667, 0.5019], ["C", 0.8333, 0.5, 0.5019], ["C", 0.0, 0.8333, 0.5019], ["C", 0.0, 0.3333, 0.5019], ["Si", 0.1667, 0.6667, 0.4583], ["Si", 0.3333, 0.0, 0.4583], ["Si", 0.1667, 0.1667, 0.4583], ["Si", 0.3333, 0.5, 0.4583], ["Si", 0.5, 0.8333, 0.4583], ["Si", 0.5, 0.3333, 0.4583], ["Si", 0.6667, 0.6667, 0.4583], ["Si", 0.8333, 0.0, 0.4583], ["Si", 0.6667, 0.1667, 0.4583], ["Si", 0.8333, 0.5, 0.4583], ["Si", 0.0, 0.8333, 0.4583], ["Si", 0.0, 0.3333, 0.4583], ["C", 1.0, 0.5, 0.4439], ["C", 0.1667, 0.8333, 0.4439], ["C", 0.0, 0.0, 0.4439], ["C", 0.1667, 0.3333, 0.4439], ["C", 0.3333, 0.6667, 0.4439], ["C", 0.3333, 0.1667, 0.4439], ["C", 0.5, 0.5, 0.4439], ["C", 0.6667, 0.8333, 0.4439], ["C", 0.5, 1.0, 0.4439], ["C", 0.6667, 0.3333, 0.4439], ["C", 0.8333, 0.6667, 0.4439], ["C", 0.8333, 0.1667, 0.4439], ["Si", 1.0, 0.5, 0.4002], ["Si", 0.1667, 0.8333, 0.4002], ["Si", 0.0, 0.0, 0.4002], ["Si", 0.1667, 0.3333, 0.4002], ["Si", 0.3333, 0.6667, 0.4002], ["Si", 0.3333, 0.1667, 0.4002], ["Si", 0.5, 0.5, 0.4002], ["Si", 0.6667, 0.8333, 0.4002], ["Si", 0.5, 1.0, 0.4002], ["Si", 0.6667, 0.3333, 0.4002], ["Si", 0.8333, 0.6667, 0.4002], ["Si", 0.8333, 0.1667, 0.4002], ["C", 0.1667, 0.6667, 0.3857], ["C", 0.3333, 0.0, 0.3857], ["C", 0.1667, 0.1667, 0.3857], ["C", 0.3333, 0.5, 0.3857], ["C", 0.5, 0.8333, 0.3857], ["C", 0.5, 0.3333, 0.3857], ["C", 0.6667, 0.6667, 0.3857], ["C", 0.8333, 0.0, 0.3857], ["C", 0.6667, 0.1667, 0.3857], ["C", 0.8333, 0.5, 0.3857], ["C", 0.0, 0.8333, 0.3857], ["C", 0.0, 0.3333, 0.3857], ["H", 0.1667, 0.6667, 0.3609], ["H", 0.3333, 0.0, 0.3609], ["H", 0.1667, 0.1667, 0.3609], ["H", 0.3333, 0.5, 0.3609], ["H", 0.5, 0.8333, 0.3609], ["H", 0.5, 0.3333, 0.3609], ["H", 0.6667, 0.6667, 0.3609], ["H", 0.8333, 0.0, 0.3609], ["H", 0.6667, 0.1667, 0.3609], ["H", 0.8333, 0.5, 0.3609], ["H", 0.0, 0.8333, 0.3609], ["H", 0.0, 0.3333, 0.3609], ["Si", 0.0035, 0.505, 0.0005], ["Si", 0.1724, 0.838, 0.9989], ["Si", 0.0068, 0.0103, 0.0001], ["Si", 0.1689, 0.3388, 0.0014], ["Si", 0.3382, 0.6719, 0.0002], ["Si", 0.3359, 0.1756, 0.9991], ["Si", 0.5093, 0.5113, 0.998], ["Si", 0.6747, 0.8403, 0.0001], ["Si", 0.504, 0.0055, 0.9986], ["Si", 0.6691, 0.3374, 0.999], ["Si", 0.8364, 0.6736, 0.9993], ["Si", 0.8345, 0.1717, 0.0008], ["C", 0.1705, 0.6716, 0.0146], ["C", 0.3375, 0.0067, 0.0131], ["C", 0.1709, 0.1732, 0.0153], ["C", 0.3388, 0.5053, 0.0137], ["C", 0.5056, 0.8397, 0.0137], ["C", 0.5039, 0.3408, 0.0131], ["C", 0.6716, 0.6735, 0.0149], ["C", 0.8383, 0.0065, 0.0148], ["C", 0.6675, 0.1703, 0.0143], ["C", 0.8356, 0.5051, 0.0135], ["C", 0.0055, 0.8399, 0.0129], ["C", 0.0013, 0.3374, 0.0151], ["Si", 0.1673, 0.6676, 0.0581], ["Si", 0.3342, 0.0012, 0.0575], ["Si", 0.1674, 0.1675, 0.0584], ["Si", 0.3348, 0.501, 0.0578], ["Si", 0.5011, 0.8346, 0.0578], ["Si", 0.5006, 0.3348, 0.0574], ["Si", 0.6672, 0.6676, 0.0581], ["Si", 0.8341, 0.0009, 0.0582], ["Si", 0.6663, 0.1669, 0.058], ["Si", 0.8334, 0.5008, 0.0577], ["Si", 0.001, 0.8344, 0.0575], ["Si", 1.0, 0.3338, 0.0584], ["C", 0.1667, 0.5, 0.0725], ["C", 0.3333, 0.8333, 0.0725], ["C", 0.1667, 1.0, 0.0725], ["C", 0.3333, 0.3333, 0.0725], ["C", 0.5, 0.6667, 0.0725], ["C", 0.5, 0.1667, 0.0725], ["C", 0.6667, 0.5, 0.0725], ["C", 0.8333, 0.8333, 0.0725], ["C", 0.6667, 1.0, 0.0725], ["C", 0.8333, 0.3333, 0.0725], ["C", 0.0, 0.6667, 0.0725], ["C", 0.0, 0.1667, 0.0725], ["Si", 0.1667, 0.5, 0.1163], ["Si", 0.3333, 0.8333, 0.1163], ["Si", 0.1667, 1.0, 0.1163], ["Si", 0.3333, 0.3333, 0.1163], ["Si", 0.5, 0.6667, 0.1163], ["Si", 0.5, 0.1667, 0.1163], ["Si", 0.6667, 0.5, 0.1163], ["Si", 0.8333, 0.8333, 0.1163], ["Si", 0.6667, 1.0, 0.1163], ["Si", 0.8333, 0.3333, 0.1163], ["Si", 0.0, 0.6667, 0.1163], ["Si", 0.0, 0.1667, 0.1163], ["C", 0.1667, 0.6667, 0.1308], ["C", 0.3333, 0.0, 0.1308], ["C", 0.1667, 0.1667, 0.1308], ["C", 0.3333, 0.5, 0.1308], ["C", 0.5, 0.8333, 0.1308], ["C", 0.5, 0.3333, 0.1308], ["C", 0.6667, 0.6667, 0.1308], ["C", 0.8333, 0.0, 0.1308], ["C", 0.6667, 0.1667, 0.1308], ["C", 0.8333, 0.5, 0.1308], ["C", 0.0, 0.8333, 0.1308], ["C", 0.0, 0.3333, 0.1308], ["Si", 0.1667, 0.6667, 0.1744], ["Si", 0.3333, 0.0, 0.1744], ["Si", 0.1667, 0.1667, 0.1744], ["Si", 0.3333, 0.5, 0.1744], ["Si", 0.5, 0.8333, 0.1744], ["Si", 0.5, 0.3333, 0.1744], ["Si", 0.6667, 0.6667, 0.1744], ["Si", 0.8333, 0.0, 0.1744], ["Si", 0.6667, 0.1667, 0.1744], ["Si", 0.8333, 0.5, 0.1744], ["Si", 0.0, 0.8333, 0.1744], ["Si", 0.0, 0.3333, 0.1744], ["C", 1.0, 0.5, 0.1888], ["C", 0.1667, 0.8333, 0.1888], ["C", 0.0, 0.0, 0.1888], ["C", 0.1667, 0.3333, 0.1888], ["C", 0.3333, 0.6667, 0.1888], ["C", 0.3333, 0.1667, 0.1888], ["C", 0.5, 0.5, 0.1888], ["C", 0.6667, 0.8333, 0.1888], ["C", 0.5, 1.0, 0.1888], ["C", 0.6667, 0.3333, 0.1888], ["C", 0.8333, 0.6667, 0.1888], ["C", 0.8333, 0.1667, 0.1888], ["Si", 1.0, 0.5, 0.2326], ["Si", 0.1667, 0.8333, 0.2326], ["Si", 0.0, 0.0, 0.2326], ["Si", 0.1667, 0.3333, 0.2326], ["Si", 0.3333, 0.6667, 0.2326], ["Si", 0.3333, 0.1667, 0.2326], ["Si", 0.5, 0.5, 0.2326], ["Si", 0.6667, 0.8333, 0.2326], ["Si", 0.5, 1.0, 0.2326], ["Si", 0.6667, 0.3333, 0.2326], ["Si", 0.8333, 0.6667, 0.2326], ["Si", 0.8333, 0.1667, 0.2326], ["C", 0.1667, 0.6667, 0.2471], ["C", 0.3333, 0.0, 0.2471], ["C", 0.1667, 0.1667, 0.2471], ["C", 0.3333, 0.5, 0.2471], ["C", 0.5, 0.8333, 0.2471], ["C", 0.5, 0.3333, 0.2471], ["C", 0.6667, 0.6667, 0.2471], ["C", 0.8333, 0.0, 0.2471], ["C", 0.6667, 0.1667, 0.2471], ["C", 0.8333, 0.5, 0.2471], ["C", 0.0, 0.8333, 0.2471], ["C", 0.0, 0.3333, 0.2471], ["H", 0.1667, 0.6667, 0.2718], ["H", 0.3333, 0.0, 0.2718], ["H", 0.1667, 0.1667, 0.2718], ["H", 0.3333, 0.5, 0.2718], ["H", 0.5, 0.8333, 0.2718], ["H", 0.5, 0.3333, 0.2718], ["H", 0.6667, 0.6667, 0.2718], ["H", 0.8333, 0.0, 0.2718], ["H", 0.6667, 0.1667, 0.2718], ["H", 0.8333, 0.5, 0.2718], ["H", 0.0, 0.8333, 0.2718], ["H", 0.0, 0.3333, 0.2718], ["O", 0.0538, 0.8063, 0.8835], ["O", 0.537, 0.5413, 0.9605], ["O", 0.8803, 0.3433, 0.9075], ["Ti", 0.9407, 0.5356, 0.7542], ["Zr", 0.2706, 0.3022, 0.7053], ["Zr", 0.2479, 0.6002, 0.7509], ["O", 0.8125, 0.4785, 0.7845], ["O", 0.6217, 0.6392, 0.7942], ["Ti", 0.205, 0.212, 0.9335], ["Ti", 0.6903, 0.6694, 0.9346], ["Zr", 0.4532, 0.1303, 0.7044], ["O", 0.1286, 0.2955, 0.8044], ["O", 0.3422, 0.682, 0.9624], ["O", 0.5455, 0.7116, 0.902], ["O", 0.5163, 0.5151, 0.6716], ["O", 0.919, 0.0264, 0.7892], ["O", 0.0142, 0.0371, 0.9623], ["O", 0.9642, 0.4615, 0.6713], ["N", 0.8409, 0.8781, 0.9073], ["Zr", 0.7638, 0.8085, 0.7614], ["Zr", 0.7611, 0.069, 0.8177], ["O", 0.3974, 0.2795, 0.8413], ["N", 0.496, 0.0702, 0.7503], ["Ti", 0.5393, 0.9185, 0.7525], ["Ti", 0.0199, 0.8877, 0.8118], ["Ti", 0.8402, 0.0013, 0.6979], ["O", 0.4917, 0.0173, 0.6723], ["O", 0.7004, 0.8521, 0.9619], ["O", 0.728, 0.5746, 0.9045], ["O", 0.823, 0.165, 0.9626], ["N", 0.727, 0.0499, 0.907], ["O", 0.015, 0.1962, 0.9166], ["Zr", 0.8514, 0.6155, 0.8673], ["Zr", 0.3529, 0.5511, 0.884], ["Ti", 0.335, 0.8279, 0.9398], ["O", 0.1635, 0.328, 0.6703], ["O", 0.8364, 0.2174, 0.7805], ["N", 0.6354, 0.6258, 0.7321], ["Zr", 0.2667, 0.9233, 0.7688], ["Ti", 0.6878, 0.8917, 0.8837], ["O", 0.4988, 0.9987, 0.9594], ["O", 0.8284, 0.681, 0.9617], ["O", 0.192, 0.8377, 0.9608], ["O", 0.1497, 0.8262, 0.6704], ["N", 0.4987, 0.3518, 0.7849], ["Zr", 0.6961, 0.5002, 0.7025], ["O", 0.4695, 0.5608, 0.8442], ["O", 0.2192, 0.6109, 0.9076], ["O", 0.5742, 0.207, 0.8894], ["Zr", 0.2248, 0.7956, 0.863], ["O", 0.0119, 0.5016, 0.963], ["O", 0.5962, 0.8897, 0.8452], ["O", 0.0471, 0.4501, 0.7311], ["O", 0.6124, 0.1594, 0.8166], ["O", 0.9148, 0.9116, 0.7242], ["O", 0.4026, 0.7739, 0.7262], ["Ti", 0.9966, 0.1946, 0.767], ["O", 0.3029, 0.3877, 0.9123], ["O", 0.1685, 0.0766, 0.9038], ["N", 0.7665, 0.3579, 0.7284], ["O", 0.3221, 0.1881, 0.9615], ["Zr", 0.0704, 0.4559, 0.8289], ["O", 0.6659, 0.3224, 0.9615], ["O", 0.8761, 0.2769, 0.8418], ["Ti", 0.4806, 0.4916, 0.7572], ["O", 0.682, 0.8457, 0.6697], ["O", 0.8741, 0.7871, 0.8425], ["O", 0.1638, 0.3402, 0.9635], ["Zr", 0.677, 0.2026, 0.9275], ["Zr", 0.4806, 0.7233, 0.8129], ["O", 0.15, 0.2216, 0.7427], ["O", 0.1169, 0.376, 0.8699], ["O", 0.8932, 0.6342, 0.7243], ["O", 0.8989, 0.1609, 0.7245], ["Ti", 0.5056, 0.1802, 0.8504], ["O", 0.1358, 0.7396, 0.7446], ["O", 0.2054, 0.0626, 0.7883], ["O", 0.2874, 0.6525, 0.8435], ["O", 0.8684, 0.0422, 0.8582], ["O", 0.6419, 0.324, 0.6713], ["O", 0.2439, 0.0035, 0.724], ["O", 0.3697, 0.8078, 0.7823], ["O", 0.1059, 0.0579, 0.8418], ["Ti", 0.9207, 0.2213, 0.8798], ["O", 0.3269, 0.1734, 0.6716], ["O", 0.9893, 0.9953, 0.6712], ["O", 0.3551, 0.8827, 0.9005], ["O", 0.9337, 0.7924, 0.7771], ["Ti", 0.0132, 0.9566, 0.8811], ["O", 0.8333, 0.159, 0.671], ["Zr", 0.5078, 0.6885, 0.6999], ["Ti", 0.8498, 0.017, 0.9383], ["Ti", 0.2307, 0.2013, 0.8161], ["O", 0.4767, 0.3297, 0.7213], ["O", 0.1461, 0.8231, 0.8149], ["Ti", 0.8982, 0.3277, 0.7041], ["O", 0.3624, 0.0022, 0.8481], ["O", 0.0879, 0.5369, 0.7859], ["O", 0.6706, 0.895, 0.7249], ["O", 0.0145, 0.5808, 0.8542], ["O", 0.357, 0.6684, 0.6693], ["O", 0.8303, 0.6645, 0.6708], ["O", 0.689, 0.4507, 0.8428], ["Ti", 0.5568, 0.4695, 0.8209], ["Zr", 0.6496, 0.2759, 0.7748], ["N", 0.642, 0.8943, 0.7852], ["Zr", 0.083, 0.4277, 0.9303], ["Zr", 0.0456, 0.8317, 0.7072], ["N", 0.3484, 0.5006, 0.725], ["O", 0.362, 0.5522, 0.7823]]}, "structure_after_r2scan": {"lattice_angstrom": [[9.228, 5.328, 0.0], [-9.228, 5.328, 0.0], [0.0, 0.0, 43.308]], "sites_fractional": [["Si", 0.9902, 0.4891, 0.634], ["Si", 0.1613, 0.8272, 0.6329], ["Si", 0.9963, 0.996, 0.6329], ["Si", 0.1628, 0.3296, 0.6326], ["Si", 0.3326, 0.6624, 0.6326], ["Si", 0.3276, 0.1627, 0.633], ["Si", 0.4998, 0.4986, 0.6328], ["Si", 0.6664, 0.8323, 0.6314], ["Si", 0.4956, 0.9977, 0.6339], ["Si", 0.6589, 0.3269, 0.633], ["Si", 0.8305, 0.6637, 0.6329], ["Si", 0.83, 0.1616, 0.6325], ["C", 0.1616, 0.6595, 0.6199], ["C", 0.3291, 0.9962, 0.619], ["C", 0.1627, 0.1627, 0.6185], ["C", 0.3314, 0.4956, 0.6183], ["C", 0.4983, 0.8329, 0.6186], ["C", 0.495, 0.3296, 0.6185], ["C", 0.6651, 0.6648, 0.618], ["C", 0.8321, 0.9979, 0.6177], ["C", 0.6635, 0.1631, 0.6189], ["C", 0.8277, 0.4953, 0.6189], ["C", 0.9968, 0.8301, 0.6184], ["C", 0.9964, 0.3286, 0.6183], ["Si", 0.1653, 0.6648, 0.5754], ["Si", 0.3326, 0.9994, 0.5751], ["Si", 0.166, 0.1658, 0.5748], ["Si", 0.3331, 0.499, 0.5748], ["Si", 0.4998, 0.8338, 0.5749], ["Si", 0.4989, 0.3328, 0.5748], ["Si", 0.6664, 0.6662, 0.5746], ["Si", 0.8334, 0.9998, 0.5744], ["Si", 0.6661, 0.166, 0.575], ["Si", 0.8323, 0.4991, 0.575], ["Si", 0.9993, 0.8328, 0.5748], ["Si", 0.9994, 0.3326, 0.5748], ["C", 0.1667, 0.5, 0.5602], ["C", 0.3333, 0.8333, 0.5602], ["C", 0.1667, 1.0, 0.5602], ["C", 0.3333, 0.3333, 0.5602], ["C", 0.5, 0.6667, 0.5602], ["C", 0.5, 0.1667, 0.5602], ["C", 0.6667, 0.5, 0.5602], ["C", 0.8333, 0.8333, 0.5602], ["C", 0.6667, 1.0, 0.5602], ["C", 0.8333, 0.3333, 0.5602], ["C", 0.0, 0.6667, 0.5602], ["C", 0.0, 0.1667, 0.5602], ["Si", 0.1667, 0.5, 0.5165], ["Si", 0.3333, 0.8333, 0.5165], ["Si", 0.1667, 1.0, 0.5165], ["Si", 0.3333, 0.3333, 0.5165], ["Si", 0.5, 0.6667, 0.5165], ["Si", 0.5, 0.1667, 0.5165], ["Si", 0.6667, 0.5, 0.5165], ["Si", 0.8333, 0.8333, 0.5165], ["Si", 0.6667, 1.0, 0.5165], ["Si", 0.8333, 0.3333, 0.5165], ["Si", 0.0, 0.6667, 0.5165], ["Si", 0.0, 0.1667, 0.5165], ["C", 0.1667, 0.6667, 0.5019], ["C", 0.3333, 0.0, 0.5019], ["C", 0.1667, 0.1667, 0.5019], ["C", 0.3333, 0.5, 0.5019], ["C", 0.5, 0.8333, 0.5019], ["C", 0.5, 0.3333, 0.5019], ["C", 0.6667, 0.6667, 0.5019], ["C", 0.8333, 0.0, 0.5019], ["C", 0.6667, 0.1667, 0.5019], ["C", 0.8333, 0.5, 0.5019], ["C", 0.0, 0.8333, 0.5019], ["C", 0.0, 0.3333, 0.5019], ["Si", 0.1667, 0.6667, 0.4583], ["Si", 0.3333, 0.0, 0.4583], ["Si", 0.1667, 0.1667, 0.4583], ["Si", 0.3333, 0.5, 0.4583], ["Si", 0.5, 0.8333, 0.4583], ["Si", 0.5, 0.3333, 0.4583], ["Si", 0.6667, 0.6667, 0.4583], ["Si", 0.8333, 0.0, 0.4583], ["Si", 0.6667, 0.1667, 0.4583], ["Si", 0.8333, 0.5, 0.4583], ["Si", 0.0, 0.8333, 0.4583], ["Si", 0.0, 0.3333, 0.4583], ["C", 1.0, 0.5, 0.4439], ["C", 0.1667, 0.8333, 0.4439], ["C", 0.0, 0.0, 0.4439], ["C", 0.1667, 0.3333, 0.4439], ["C", 0.3333, 0.6667, 0.4439], ["C", 0.3333, 0.1667, 0.4439], ["C", 0.5, 0.5, 0.4439], ["C", 0.6667, 0.8333, 0.4439], ["C", 0.5, 1.0, 0.4439], ["C", 0.6667, 0.3333, 0.4439], ["C", 0.8333, 0.6667, 0.4439], ["C", 0.8333, 0.1667, 0.4439], ["Si", 1.0, 0.5, 0.4002], ["Si", 0.1667, 0.8333, 0.4002], ["Si", 0.0, 0.0, 0.4002], ["Si", 0.1667, 0.3333, 0.4002], ["Si", 0.3333, 0.6667, 0.4002], ["Si", 0.3333, 0.1667, 0.4002], ["Si", 0.5, 0.5, 0.4002], ["Si", 0.6667, 0.8333, 0.4002], ["Si", 0.5, 1.0, 0.4002], ["Si", 0.6667, 0.3333, 0.4002], ["Si", 0.8333, 0.6667, 0.4002], ["Si", 0.8333, 0.1667, 0.4002], ["C", 0.1667, 0.6667, 0.3857], ["C", 0.3333, 0.0, 0.3857], ["C", 0.1667, 0.1667, 0.3857], ["C", 0.3333, 0.5, 0.3857], ["C", 0.5, 0.8333, 0.3857], ["C", 0.5, 0.3333, 0.3857], ["C", 0.6667, 0.6667, 0.3857], ["C", 0.8333, 0.0, 0.3857], ["C", 0.6667, 0.1667, 0.3857], ["C", 0.8333, 0.5, 0.3857], ["C", 0.0, 0.8333, 0.3857], ["C", 0.0, 0.3333, 0.3857], ["H", 0.1667, 0.6667, 0.3609], ["H", 0.3333, 0.0, 0.3609], ["H", 0.1667, 0.1667, 0.3609], ["H", 0.3333, 0.5, 0.3609], ["H", 0.5, 0.8333, 0.3609], ["H", 0.5, 0.3333, 0.3609], ["H", 0.6667, 0.6667, 0.3609], ["H", 0.8333, 0.0, 0.3609], ["H", 0.6667, 0.1667, 0.3609], ["H", 0.8333, 0.5, 0.3609], ["H", 0.0, 0.8333, 0.3609], ["H", 0.0, 0.3333, 0.3609], ["Si", 0.0021, 0.5036, 0.0009], ["Si", 0.1703, 0.8357, 0.9998], ["Si", 0.0048, 0.0062, 0.0003], ["Si", 0.1696, 0.3351, 0.0009], ["Si", 0.3363, 0.6702, 0.0004], ["Si", 0.3342, 0.1706, 0.9997], ["Si", 0.5077, 0.5073, 0.9982], ["Si", 0.6728, 0.8365, 0.0006], ["Si", 0.5034, 0.0041, 0.9997], ["Si", 0.6686, 0.3338, 0.9984], ["Si", 0.8348, 0.6701, 0.9995], ["Si", 0.8354, 0.1699, 0.0003], ["C", 0.1693, 0.6695, 0.0149], ["C", 0.3366, 0.0039, 0.0138], ["C", 0.1698, 0.17, 0.0154], ["C", 0.3377, 0.5033, 0.0133], ["C", 0.5043, 0.8372, 0.0139], ["C", 0.5031, 0.3372, 0.0129], ["C", 0.6699, 0.6701, 0.0151], ["C", 0.8369, 0.0042, 0.0148], ["C", 0.6686, 0.1686, 0.0143], ["C", 0.8339, 0.5021, 0.0137], ["C", 0.0035, 0.8367, 0.0133], ["C", 0.0023, 0.3358, 0.0147], ["Si", 0.167, 0.6671, 0.0582], ["Si", 0.334, 0.0008, 0.0578], ["Si", 0.1671, 0.1671, 0.0584], ["Si", 0.3344, 0.5006, 0.0577], ["Si", 0.5009, 0.8341, 0.0579], ["Si", 0.5007, 0.3342, 0.0573], ["Si", 0.6669, 0.6668, 0.0582], ["Si", 0.8339, 0.0007, 0.0582], ["Si", 0.6666, 0.1667, 0.058], ["Si", 0.8328, 0.5001, 0.0577], ["Si", 0.0005, 0.8337, 0.0577], ["Si", 0.0001, 0.3333, 0.0582], ["C", 0.1667, 0.5, 0.0725], ["C", 0.3333, 0.8333, 0.0725], ["C", 0.1667, 1.0, 0.0725], ["C", 0.3333, 0.3333, 0.0725], ["C", 0.5, 0.6667, 0.0725], ["C", 0.5, 0.1667, 0.0725], ["C", 0.6667, 0.5, 0.0725], ["C", 0.8333, 0.8333, 0.0725], ["C", 0.6667, 1.0, 0.0725], ["C", 0.8333, 0.3333, 0.0725], ["C", 0.0, 0.6667, 0.0725], ["C", 0.0, 0.1667, 0.0725], ["Si", 0.1667, 0.5, 0.1163], ["Si", 0.3333, 0.8333, 0.1163], ["Si", 0.1667, 1.0, 0.1163], ["Si", 0.3333, 0.3333, 0.1163], ["Si", 0.5, 0.6667, 0.1163], ["Si", 0.5, 0.1667, 0.1163], ["Si", 0.6667, 0.5, 0.1163], ["Si", 0.8333, 0.8333, 0.1163], ["Si", 0.6667, 1.0, 0.1163], ["Si", 0.8333, 0.3333, 0.1163], ["Si", 0.0, 0.6667, 0.1163], ["Si", 0.0, 0.1667, 0.1163], ["C", 0.1667, 0.6667, 0.1308], ["C", 0.3333, 0.0, 0.1308], ["C", 0.1667, 0.1667, 0.1308], ["C", 0.3333, 0.5, 0.1308], ["C", 0.5, 0.8333, 0.1308], ["C", 0.5, 0.3333, 0.1308], ["C", 0.6667, 0.6667, 0.1308], ["C", 0.8333, 0.0, 0.1308], ["C", 0.6667, 0.1667, 0.1308], ["C", 0.8333, 0.5, 0.1308], ["C", 0.0, 0.8333, 0.1308], ["C", 0.0, 0.3333, 0.1308], ["Si", 0.1667, 0.6667, 0.1744], ["Si", 0.3333, 0.0, 0.1744], ["Si", 0.1667, 0.1667, 0.1744], ["Si", 0.3333, 0.5, 0.1744], ["Si", 0.5, 0.8333, 0.1744], ["Si", 0.5, 0.3333, 0.1744], ["Si", 0.6667, 0.6667, 0.1744], ["Si", 0.8333, 0.0, 0.1744], ["Si", 0.6667, 0.1667, 0.1744], ["Si", 0.8333, 0.5, 0.1744], ["Si", 0.0, 0.8333, 0.1744], ["Si", 0.0, 0.3333, 0.1744], ["C", 1.0, 0.5, 0.1888], ["C", 0.1667, 0.8333, 0.1888], ["C", 0.0, 0.0, 0.1888], ["C", 0.1667, 0.3333, 0.1888], ["C", 0.3333, 0.6667, 0.1888], ["C", 0.3333, 0.1667, 0.1888], ["C", 0.5, 0.5, 0.1888], ["C", 0.6667, 0.8333, 0.1888], ["C", 0.5, 1.0, 0.1888], ["C", 0.6667, 0.3333, 0.1888], ["C", 0.8333, 0.6667, 0.1888], ["C", 0.8333, 0.1667, 0.1888], ["Si", 1.0, 0.5, 0.2326], ["Si", 0.1667, 0.8333, 0.2326], ["Si", 0.0, 0.0, 0.2326], ["Si", 0.1667, 0.3333, 0.2326], ["Si", 0.3333, 0.6667, 0.2326], ["Si", 0.3333, 0.1667, 0.2326], ["Si", 0.5, 0.5, 0.2326], ["Si", 0.6667, 0.8333, 0.2326], ["Si", 0.5, 1.0, 0.2326], ["Si", 0.6667, 0.3333, 0.2326], ["Si", 0.8333, 0.6667, 0.2326], ["Si", 0.8333, 0.1667, 0.2326], ["C", 0.1667, 0.6667, 0.2471], ["C", 0.3333, 0.0, 0.2471], ["C", 0.1667, 0.1667, 0.2471], ["C", 0.3333, 0.5, 0.2471], ["C", 0.5, 0.8333, 0.2471], ["C", 0.5, 0.3333, 0.2471], ["C", 0.6667, 0.6667, 0.2471], ["C", 0.8333, 0.0, 0.2471], ["C", 0.6667, 0.1667, 0.2471], ["C", 0.8333, 0.5, 0.2471], ["C", 0.0, 0.8333, 0.2471], ["C", 0.0, 0.3333, 0.2471], ["H", 0.1667, 0.6667, 0.2718], ["H", 0.3333, 0.0, 0.2718], ["H", 0.1667, 0.1667, 0.2718], ["H", 0.3333, 0.5, 0.2718], ["H", 0.5, 0.8333, 0.2718], ["H", 0.5, 0.3333, 0.2718], ["H", 0.6667, 0.6667, 0.2718], ["H", 0.8333, 0.0, 0.2718], ["H", 0.6667, 0.1667, 0.2718], ["H", 0.8333, 0.5, 0.2718], ["H", 0.0, 0.8333, 0.2718], ["H", 0.0, 0.3333, 0.2718], ["O", 0.042, 0.7654, 0.8855], ["O", 0.5321, 0.531, 0.9606], ["O", 0.8691, 0.3165, 0.9045], ["Ti", 0.9351, 0.5193, 0.7532], ["Zr", 0.2594, 0.2844, 0.7045], ["Zr", 0.2418, 0.5814, 0.7499], ["O", 0.8127, 0.4574, 0.7848], ["O", 0.6151, 0.6175, 0.7943], ["Ti", 0.1979, 0.1859, 0.9336], ["Ti", 0.6859, 0.6501, 0.934], ["Zr", 0.4475, 0.1176, 0.704], ["O", 0.1157, 0.2676, 0.8024], ["O", 0.3401, 0.6862, 0.9624], ["O", 0.5397, 0.6781, 0.9016], ["O", 0.5168, 0.5096, 0.6711], ["O", 0.9099, 0.0004, 0.7897], ["O", 0.0091, 0.0261, 0.9626], ["O", 0.9563, 0.4533, 0.6712], ["N", 0.8302, 0.8556, 0.9082], ["Zr", 0.7562, 0.7888, 0.7616], ["Zr", 0.7457, 0.0426, 0.8178], ["O", 0.384, 0.2482, 0.8392], ["N", 0.4895, 0.0523, 0.7498], ["Ti", 0.5312, 0.8997, 0.7528], ["Ti", 0.0052, 0.8533, 0.8131], ["Ti", 0.8344, 0.9884, 0.6977], ["O", 0.4885, 0.0091, 0.672], ["O", 0.695, 0.8437, 0.9626], ["O", 0.7257, 0.5491, 0.9058], ["O", 0.8333, 0.1694, 0.9617], ["N", 0.702, 0.0138, 0.9101], ["O", 0.0093, 0.1773, 0.9159], ["Zr", 0.8403, 0.5731, 0.8678], ["Zr", 0.3449, 0.506, 0.8847], ["Ti", 0.3358, 0.8331, 0.9419], ["O", 0.158, 0.3217, 0.6703], ["O", 0.8232, 0.1885, 0.7799], ["N", 0.6284, 0.6099, 0.7319], ["Zr", 0.2608, 0.9075, 0.7681], ["Ti", 0.6729, 0.866, 0.8845], ["O", 0.5001, 0.0016, 0.9602], ["O", 0.8255, 0.674, 0.9619], ["O", 0.1881, 0.8366, 0.9618], ["O", 0.1478, 0.8195, 0.6704], ["N", 0.5029, 0.3353, 0.783], ["Zr", 0.6915, 0.4893, 0.7013], ["O", 0.4563, 0.5286, 0.843], ["O", 0.1969, 0.5364, 0.9068], ["O", 0.5601, 0.1798, 0.8896], ["Zr", 0.2114, 0.761, 0.8617], ["O", 0.0067, 0.5019, 0.9634], ["O", 0.5819, 0.8619, 0.8456], ["O", 0.0423, 0.4393, 0.7293], ["O", 0.6008, 0.1316, 0.8173], ["O", 0.9078, 0.8956, 0.7243], ["O", 0.3968, 0.7577, 0.7261], ["Ti", 0.9867, 0.1667, 0.7667], ["O", 0.3164, 0.3397, 0.9092], ["O", 0.1525, 0.0358, 0.9068], ["N", 0.76, 0.3404, 0.7281], ["O", 0.3175, 0.1712, 0.962], ["Zr", 0.0705, 0.4318, 0.8266], ["O", 0.6673, 0.3145, 0.9609], ["O", 0.8732, 0.2569, 0.8405], ["Ti", 0.4743, 0.4699, 0.7557], ["O", 0.678, 0.8381, 0.6696], ["O", 0.8641, 0.7484, 0.8442], ["O", 0.1649, 0.3287, 0.9628], ["Zr", 0.6693, 0.1857, 0.9273], ["Zr", 0.4701, 0.6958, 0.8129], ["O", 0.1397, 0.1983, 0.742], ["O", 0.1206, 0.328, 0.8633], ["O", 0.8847, 0.6189, 0.7243], ["O", 0.8933, 0.1483, 0.724], ["Ti", 0.4926, 0.1517, 0.8504], ["O", 0.1284, 0.7239, 0.7444], ["O", 0.1938, 0.0375, 0.7907], ["O", 0.2766, 0.6224, 0.8425], ["O", 0.8498, 0.0181, 0.8585], ["O", 0.6385, 0.3158, 0.671], ["O", 0.238, 0.9883, 0.7241], ["O", 0.3608, 0.7889, 0.782], ["O", 0.0861, 0.0207, 0.8445], ["Ti", 0.9291, 0.2026, 0.8767], ["O", 0.3221, 0.1633, 0.6715], ["O", 0.9863, 0.99, 0.6714], ["O", 0.3319, 0.8276, 0.9012], ["O", 0.9217, 0.7652, 0.7779], ["Ti", 0.0032, 0.9145, 0.8836], ["O", 0.8281, 0.1487, 0.6708], ["Zr", 0.5031, 0.6769, 0.6992], ["Ti", 0.8402, 0.9974, 0.938], ["Ti", 0.2065, 0.1676, 0.819], ["O", 0.4693, 0.3174, 0.7204], ["O", 0.1345, 0.7945, 0.8159], ["Ti", 0.8929, 0.3144, 0.703], ["O", 0.3505, 0.9727, 0.8502], ["O", 0.082, 0.5129, 0.7846], ["O", 0.6652, 0.8806, 0.7253], ["O", 0.0087, 0.5489, 0.8536], ["O", 0.3544, 0.6625, 0.6694], ["O", 0.8299, 0.6599, 0.6711], ["O", 0.6746, 0.4172, 0.8428], ["Ti", 0.55, 0.4453, 0.8195], ["Zr", 0.6515, 0.2564, 0.7746], ["N", 0.6314, 0.8695, 0.7856], ["Zr", 0.0492, 0.3918, 0.9337], ["Zr", 0.0376, 0.8163, 0.7067], ["N", 0.3419, 0.4841, 0.7239], ["O", 0.3549, 0.5303, 0.7812]]}, "definitions": "The barrier for holes is the channel's valence edge less the insulator's, and that for electrons is the insulator's conduction edge less the channel's. By our own rule, the glass's valence edge passes over one filled level for every 20 anions, which in oxides usually puts it 0.2 to 0.7 eV under the highest, and with nitrogen can put it further. Its conduction edge passes over up to as many empty levels that are spread over fewer than ten atoms.", "run_times": ["r²SCAN and HSE06 on the channel's crystal (8 atoms): 8 s on 16 vCPUs (Intel Xeon).", "melt, quench and vibrations of the glass with PET-MAD, 6 runs (99 atoms): 1,446 to 2,014 s each on 4 vCPUs (AMD EPYC).", "r²SCAN relaxation of the glass in the DFT code, 6 runs (99 atoms): 172 to 672 s each on 16 vCPUs (AMD EPYC).", "levels of the glass in the DFT code, once with HSE06 and twice with dielectric-dependent PBE0, 6 runs (99 atoms): 223 to 360 s each on 16 vCPUs (AMD EPYC, Intel Xeon).", "melt and quench of the insulator on the channel with PET-MAD, 10 runs (278 atoms): 1,147 to 1,935 s each on 16 vCPUs (AMD EPYC, Intel Xeon).", "r²SCAN relaxation of the stack in the DFT code, 10 runs (374 atoms): 203 to 492 s each on 16 vCPUs (AMD EPYC)."]}